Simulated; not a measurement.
{"formula": "Sc5Ni2Ge", "space_group": "I4/mcm", "property": "electric field gradients and quadrupole couplings", "method": {"name": "r²SCAN", "program": "our DFT code", "known_error": "In our tests on 74 crystals, 83 quadrupole couplings of various elements lay typically 10% from the measured ones, and within 25% four times in five, though small ones can be far off."}, "notes": ["The gradients are for atoms at rest. Vzz is the tensor's principal value of largest size. A coupling is the size of eQVzz/h, for the isotope's tabulated quadrupole moment Q (Stone, IAEA, INDC(NDS)-0833, 2021). A site's number counts its element's sites in the structure's order.", "The gradient at Ni is less sure than the known error says. In our repeats of gradients over 0.3 × 10²¹ V/m² that passed our other checks, our DFT code's and VASP's sizes differed by over a quarter at 17 of 48 sites of Ni and 12 of 44 of Ir, against 4% of all others."], "caution": "Some of these results are doubtful; see the notes after them.", "structure": {"cell": {"a": 7.024, "c": 12.133}, "sites": [["Sc", "4c", 0, 0, 0], ["Sc", "16l", 0.16, 0.66, 0.1427], ["Ni", "8h", 0.3716, 0.8716, 0], ["Ge", "4a", 0, 0, 0.25]], "relaxed_in": "r²SCAN", "starting_structure": "a calculated one from the Alexandria database"}, "values": {"sites": {"Sc1": {"Vzz_1e21_V_per_m2": 1.61, "asymmetry": 0.0, "Vzz_axis": "along c (towards a neighbouring Ge)", "isotope": "45Sc", "quadrupole_coupling_size_MHz": 8.54, "highest_NQR_line_MHz": 1.83}, "Sc2": {"Vzz_1e21_V_per_m2": -1.07, "asymmetry": 0.24, "Vzz_axis": "at 63° to its shortest bond (to Ni)", "isotope": "45Sc", "quadrupole_coupling_size_MHz": 5.72, "highest_NQR_line_MHz": 1.22}, "Ni": {"Vzz_1e21_V_per_m2": -3.92, "asymmetry": 0.92, "isotope": "61Ni", "quadrupole_coupling_size_MHz": 15.4, "highest_NQR_line_MHz": 8.7}, "Ge": {"Vzz_1e21_V_per_m2": -0.61, "asymmetry": 0.0, "isotope": "73Ge", "quadrupole_coupling_size_MHz": 2.88, "highest_NQR_line_MHz": 0.481}}}, "ground_state": {"method": "r²SCAN", "program": "our DFT code", "energy_above_hull_meV_per_atom": 34, "magnetic_order": "none"}, "notes_on_the_results": {"notes": ["At Ni and Ge, a coarser mesh of k-points may change the gradient by up to a quarter, or by 0.04 × 10²¹ V/m² where it is small.", "Where the asymmetry is near 1, Vzz's sign and axis say little."]}, "run_times": {"this_property": ["Our DFT code, r²SCAN single point with electric field gradients (16 atoms, 9×9×9 k-mesh): 17 s on 16 vCPUs (AMD EPYC).", "Our DFT code, r²SCAN single point with electric field gradients (16 atoms, 288 k-points): 32 s on 4 vCPUs (AMD EPYC).", "Together these used 6.7 vCPU-minutes."]}}